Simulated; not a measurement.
{"film": "amorphous In–Ga–Zn oxide (In:Ga:Zn = 4:1:1)", "atoms_in_a_cell": {"In": 48, "Ga": 12, "Zn": 12, "O": 102}, "method": "Plane-wave PAW calculations in our DFT code, on periodic amorphous cells of about 72 metal atoms, which a learned potential quenched and r²SCAN relaxed. The other methods are single points there, and the nuclei are at rest. DD-PBE0 has 1/ε∞ of exact exchange, and HISS is a double range-separated hybrid. DD-RSH-CAM has Thomas and Fermi's range here, counting the d shells, which isn't fitted to ε(q) as the published method's is. In the gaps that share is 0.257 and that range 1.28 Å⁻¹, while for ε∞ DD-PBE0's share is 1.11 over r²SCAN's ε∞ of the cell. The structures are from the one k-point (¼, ¼, ¼), and the levels and masses from a 2×2×2 mesh that includes Γ. Permittivities are by perturbation theory, with the field on a shifted 2×2×2 mesh. The middle of the smooth cutoff is at 540 eV, or 510 in the hybrids and 570 in TASK, and the ageing's trials were at 330.", "film's_making": "The film is modelled by 7 cubic, periodic and stoichiometric cells of 174 atoms, with no surface and no hydrogen of their own. A learned potential cooled each from a melt, at 10 K/ps from 1,900 to 700 K, at no pressure. 1 more of this film's cells was dropped for beginning to crystallise. r²SCAN relaxed the cells to zero pressure, though a cube keeps a shear stress of about 1 GPa, and aged them: it put a vacancy (neutral, and +2) or a proton at each O, or a hydride beside each metal atom, relaxed, undid that and relaxed again, and kept any form that was over 0.04 eV lower with no O–O or metal–metal bond. A wider search can still find lower ones. A sputtered or ALD film isn't made so, and its structure may differ.", "definitions": "The gap is from the highest filled level to the lowest empty one. The former is a localised tail state, so it isn't a Tauc gap. An edge's zero is the electrostatic potential within 0.5 Å of the O nuclei, less the free atom's, as a mean. It depends on the PAW datasets, so only changes between films in one method mean anything. Those aren't band offsets, since the zero moves with O's neighbours, as a core level does. The mass is the mean of three at the conduction band's minimum, with no carriers. The ions' part is harmonic and at fixed strain, and one soft mode can raise it greatly, so a film's is its cells' median. A metal atom is bonded to each O within 2.65 Å for In, 2.4 for Ga and 2.5 for Zn. The number of atoms that a state is spread over is the inverse of the sum of their shares' squares. Bragg strength is the mean of the three largest |⟨exp(ik·r)⟩|², and crystal-like atoms are counted by Steinhardt's q₆, each for the more ordered of the cations and the anions. A cell that passed 0.35 or 25% was dropped.", "known_errors": "In one cell of InGaZnO₄, Γ alone gave gaps within 0.05 eV (1.1%) of this mesh's in r²SCAN, TASK, HSE06, PBE0, DD-RSH-CAM and G₀W₀, and finer meshes raised r²SCAN's ε∞ by 0.4%. G₀W₀'s gap there, at Γ, was 21% wider from HSE06 than from r²SCAN. Before any ageing, eight cells of InGaZnO₄ that were three times as large had mean gaps at Γ 11 ± 4% narrower in r²SCAN and 7 ± 2% in HSE06 than eight of this size (with standard errors). So the gap isn't converged in size, probably since a larger cell holds a deeper tail state. In r²SCAN those cells were 1.3 ± 0.8% denser, and their mean bonds 0.1 to 0.2% longer. For ten cells drawn at random across the films, r²SCAN in VASP (at 600 eV, with its own PAW datasets) gave gaps at Γ 1.2 to 2.7% narrower than our DFT code's, and pressures of 0.8 to 1.1 GPa, which our DFT code's stiffnesses turn into 0.8 to 1.2% more volume. With harder datasets, at 750 eV and Γ alone, one of them had −0.6 GPa.", "lab_check": "Against measured films, r²SCAN's densities of InGaZnO₄, In₂O₃ and Ga₂O₃ were 2.3% off and the peaks of six bond lengths 0.9% (root mean squares), within our bars of 5 and 2%. Ten measured gaps, of eight compositions from In:Ga:Zn 1:0:1 to Ga₂O₃, were compared with the nearest of ours. On average HSE06's were 21% too narrow, which misses our bar of 15%, r²SCAN's 56%, TASK's 25% and those of G₀W₀ on r²SCAN 6%, while HISS's were 8% too wide, DD-PBE0's 9% and DD-RSH-CAM's 34%. A measured gap is an extrapolated onset, which leaves out the tail states that set these. HSE06's changes with composition were off by 18% of the measured changes (0.14 eV), within our bar of 50%. With no bar set, for InGaZnO₄ and Ga₂O₃ the root of DD-PBE0's ε∞ was 3 to 5% under the refractive index at 620 to 980 nm, and that ε∞ with the ions' part was 1 and 10% over the static permittivity. The masses and edges weren't checked.", "cell": 3, "structure_in_r²SCAN": {"cube's_side_Å": 13.1759, "positions_Å": ["In 0.160 6.732 9.794", "In 10.821 6.081 12.706", "In 4.351 5.065 3.038", "In 0.687 4.590 12.895", "In 2.906 12.707 10.030", "In 7.565 7.170 0.599", "In 1.461 5.489 4.557", "In 7.866 0.195 5.161", "In 12.881 2.718 5.646", "In 3.698 7.554 9.429", "In 8.907 12.904 10.418", "In 6.047 2.200 1.973", "In 7.160 3.515 4.917", "In 2.651 2.345 4.930", "In 3.687 6.214 12.712", "In 8.334 5.758 6.755", "In 10.446 0.826 7.826", "In 5.615 12.385 12.541", "In 10.971 9.073 1.112", "In 0.075 2.299 9.870", "In 12.206 2.984 2.195", "In 4.818 5.237 6.384", "In 12.495 12.561 9.976", "In 7.513 2.775 8.040", "In 0.665 1.090 13.050", "In 3.097 4.323 9.990", "In 9.406 3.664 10.233", "In 12.182 6.877 6.779", "In 1.254 9.882 9.684", "In 9.785 11.332 3.341", "In 4.242 2.337 12.621", "In 5.159 10.064 1.929", "In 1.484 8.639 6.635", "In 6.104 4.646 11.316", "In 12.633 10.330 4.598", "In 4.644 13.027 4.720", "In 1.540 12.751 7.008", "In 5.867 8.467 11.646", "In 6.234 8.101 7.616", "In 7.970 10.339 0.041", "In 2.819 9.834 12.740", "In 3.288 12.888 1.557", "In 8.878 5.130 2.624", "In 10.293 8.056 4.495", "In 6.864 10.224 5.303", "In 2.107 7.688 1.941", "In 10.664 9.781 10.859", "In 10.713 12.540 0.164", "Ga 7.838 1.990 12.654", "Ga 4.068 2.011 7.714", "Ga 2.607 2.676 1.985", "Ga 11.129 4.390 8.068", "Ga 0.116 7.801 12.647", "Ga 7.019 7.602 4.034", "Ga 12.321 6.039 2.459", "Ga 0.464 10.907 1.391", "Ga 8.784 7.135 10.193", "Ga 9.338 8.535 7.684", "Ga 9.032 11.293 7.772", "Ga 11.151 0.646 4.528", "Zn 9.070 2.070 2.553", "Zn 7.442 12.755 2.228", "Zn 2.603 10.757 4.170", "Zn 5.820 1.480 10.315", "Zn 11.182 2.108 12.284", "Zn 4.233 8.179 4.990", "Zn 12.163 10.127 7.790", "Zn 3.928 10.613 7.308", "Zn 6.071 10.716 9.673", "Zn 10.800 4.576 4.597", "Zn 6.062 12.738 7.888", "Zn 1.730 4.879 7.595", "O 13.158 8.415 8.176", "O 2.695 4.316 12.181", "O 7.583 11.868 8.956", "O 3.125 11.828 5.881", "O 2.647 1.471 0.391", "O 12.222 8.367 5.323", "O 1.475 3.841 5.946", "O 0.868 8.289 10.976", "O 9.440 11.176 11.835", "O 10.264 3.501 2.857", "O 8.374 8.790 4.448", "O 9.476 0.576 3.716", "O 10.303 12.136 9.029", "O 9.418 2.764 12.134", "O 12.453 1.703 3.793", "O 4.623 11.709 8.780", "O 4.581 6.839 7.653", "O 5.793 1.470 8.373", "O 11.331 8.389 12.210", "O 12.052 4.797 0.963", "O 0.916 3.034 1.282", "O 4.462 5.837 10.543", "O 12.334 10.506 9.881", "O 3.768 3.866 7.785", "O 9.877 8.481 9.488", "O 4.327 3.397 1.537", "O 2.793 0.906 8.406", "O 8.962 8.816 1.026", "O 7.193 6.451 2.647", "O 6.382 3.094 12.861", "O 11.825 6.002 8.614", "O 3.075 1.210 3.146", "O 12.472 0.847 8.511", "O 7.901 7.926 11.581", "O 10.366 10.032 7.214", "O 5.164 9.429 6.340", "O 11.771 4.519 6.343", "O 1.126 1.143 5.788", "O 9.117 5.773 0.655", "O 10.958 0.245 11.424", "O 1.071 6.496 6.412", "O 1.287 12.438 0.870", "O 6.194 12.236 6.010", "O 1.275 3.735 9.162", "O 5.129 0.757 0.772", "O 7.839 2.010 6.109", "O 0.742 6.813 3.132", "O 4.429 0.396 11.229", "O 3.767 8.187 11.741", "O 11.109 1.671 6.078", "O 9.280 4.322 8.046", "O 3.286 9.267 1.623", "O 12.950 2.838 11.923", "O 4.100 11.640 3.191", "O 5.565 8.777 9.540", "O 1.228 11.863 8.848", "O 2.079 6.195 9.163", "O 11.889 10.955 0.800", "O 8.833 4.882 4.880", "O 5.711 8.950 3.750", "O 5.941 6.226 12.666", "O 6.276 8.858 0.531", "O 0.916 9.317 0.452", "O 6.338 0.749 3.585", "O 0.885 10.684 3.166", "O 7.992 7.100 8.438", "O 4.665 3.067 10.710", "O 2.520 3.920 3.462", "O 7.838 9.669 7.249", "O 10.986 9.611 3.213", "O 6.443 10.673 11.580", "O 5.201 4.045 4.600", "O 6.704 4.385 6.929", "O 2.471 10.897 11.027", "O 1.548 6.645 0.131", "O 9.218 12.681 6.598", "O 2.488 8.978 4.892", "O 8.004 1.252 1.165", "O 7.322 3.615 10.037", "O 9.649 5.681 10.907", "O 7.509 3.411 2.841", "O 8.974 1.580 9.134", "O 9.986 7.193 6.513", "O 11.350 3.226 9.453", "O 3.643 6.270 4.774", "O 9.233 11.833 1.403", "O 0.875 0.509 10.980", "O 4.271 1.562 5.915", "O 12.694 6.012 11.699", "O 2.747 9.199 8.276", "O 11.404 12.013 4.462", "O 4.039 11.360 0.300", "O 11.806 1.166 0.770", "O 6.686 6.896 5.744", "O 12.693 4.565 3.755", "O 6.576 11.483 1.133", "O 3.794 6.402 1.644", "O 7.839 11.533 3.967", "O 12.127 7.356 1.096", "O 10.644 6.340 3.362", "O 0.373 10.709 6.467", "O 7.278 0.593 11.506"], "greatest_shear_stress_from_being_held_cubic_GPa": 1.0}, "network_in_r²SCAN": {"percent_of_atoms_by_their_number_of_bonds": {"In": {"4": 2, "5": 35, "6": 60, "7": 2}, "Ga": {"4": 58, "5": 33, "6": 8}, "Zn": {"4": 75, "5": 25}, "O": {"3": 33, "4": 66, "5": 1}}, "bonds'_quartiles_Å": {"In–O": [2.109, 2.162, 2.245], "Ga–O": [1.846, 1.889, 1.93], "Zn–O": [1.964, 2.008, 2.077]}, "percent_of_linked_polyhedra_that_share": {"a corner": 71, "an edge": 28, "a face": 2}, "radius_of_a_cell's_widest_void_to_the_nuclei_Å": 2.5, "Bragg_strength": 0.18, "percent_of_crystal-like_atoms": 12, "mean_Bader_charges_e": {"In": 1.94, "Ga": 1.93, "Zn": 1.3, "O": -1.29}}, "edge_states_in_HSE06": {"highest_filled": {"atoms_that_it_is_spread_over": 23, "percent_on": {"In": 6, "Ga": 0, "Zn": 4, "O": 89}}, "lowest_empty": {"atoms_that_it_is_spread_over": 160, "percent_on": {"In": 36, "Ga": 6, "Zn": 6, "O": 52}}}, "warnings_on_these_values": ["permittivities: soft_polar_mode"], "values": {"gap, in eV": {"r²SCAN": 1.34, "TASK": 2.26, "HSE06": 2.36, "HISS": 3.26, "DD-PBE0": 3.12, "DD-RSH-CAM": 3.79, "G₀W₀ on r²SCAN": 2.68}, "valence edge against a reference at the O atoms, in eV": {"r²SCAN": -10.46, "TASK": -10.98, "HSE06": -11.23, "HISS": -12.23, "DD-PBE0": -11.69, "DD-RSH-CAM": -12.38}, "conduction edge against a reference at the O atoms, in eV": {"r²SCAN": -9.12, "TASK": -8.71, "HSE06": -8.86, "HISS": -8.97, "DD-PBE0": -8.57, "DD-RSH-CAM": -8.59}, "electron's effective mass, in m₀": {"r²SCAN": 0.211, "TASK": 0.262, "HSE06": 0.234}, "optical permittivity ε∞": {"r²SCAN": 4.27, "DD-PBE0": 3.87}, "ions' part of the static permittivity": {"r²SCAN": 9.5}, "density, in g/cm³": {"r²SCAN": 6.36}, "mean In–O bond, in Å": {"r²SCAN": 2.187}, "mean Ga–O bond, in Å": {"r²SCAN": 1.904}, "mean Zn–O bond, in Å": {"r²SCAN": 2.02}, "mean number of bonds of In": {"r²SCAN": 5.62}, "mean number of bonds of Ga": {"r²SCAN": 4.5}, "mean number of bonds of Zn": {"r²SCAN": 4.25}, "mean number of bonds of O": {"r²SCAN": 3.68}}, "ageing_in_r²SCAN": {"trials": 429, "of_which_lowered_the_cell": 1, "lower_forms_taken": 1, "each_cell's_fall_in_energy_eV": [0.16], "like_trials_afterwards_at_random_sites": 24, "falls_of_over_0.04_eV_in_those": []}, "note_on_the_runs": "A run of the ageing, or of its test, holds dozens to hundreds of relaxations, of which only the longest gives the steps and atoms below. A figure in a warning there is one run's.", "run_times": ["anneals by molecular dynamics, and relaxations with a learned potential, and not DFT, 7 runs (174 atoms): 132 to 1,214 s each on one shared H100.", "r²SCAN relaxation of the atoms and the volume, in our DFT code, 2 runs (174 atoms): 13 to 14 s each on one H200.", "r²SCAN relaxations that age the cell, in our DFT code, 2 runs (175 atoms): 350 to 1,219 s each on one H200.", "permittivities by perturbation theory, in r²SCAN and then DD-PBE0, in our DFT code (174 atoms): 196 s on one H200.", "single points in r²SCAN, TASK, HSE06, HISS, DD-PBE0, DD-RSH-CAM, with the search for lower states, in our DFT code (174 atoms): 199 s on one H200.", "G₀W₀ on r²SCAN, in our DFT code (174 atoms): 46 s on one H200.", "effective masses by perturbation theory, in r²SCAN, TASK and HSE06, in our DFT code (174 atoms): 22 s on one H200.", "r²SCAN relaxations that test the cell's ageing, in our DFT code (173 atoms): 100 s on one H200."]}